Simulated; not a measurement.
{"formula": "LaYO2(CN2)", "space_group": "P3m1", "property": "infrared spectrum", "method": {"name": "r²SCAN, from the harmonic vibrations at Γ and the Born charges", "program": "dft", "known_error": "In our tests of r²SCAN on 200 measured infrared and Raman lines of 41 crystals, half of the frequencies were within 1.6% and nine in ten within 7%, soft ones worst, but no intensity was compared with a measurement."}, "notes": ["By symmetry, the optical modes are 6A1 + 6E, seen in both Raman and infrared spectra.", "Only a few kinds of bond are examined in naming a mode's motion, so it may also stretch others.", "The lines are at their harmonic, transverse frequencies. Stability away from Γ wasn't calculated. Intensities are areas, averaged over directions and for a mole of the formula as it's written. A relative one has the largest as 100. Brackets give the direction of the field that is absorbed. Only the main shares of the kinetic energy are given.", "The remaining notes are on the crystal's structure and ground state.", "The gap in r²SCAN is typically 20 to 30% too narrow, by our tests."], "structure": {"cell": {"a": 3.858, "c": 8.302}, "sites": [["La", "1a", 0, 0, 0], ["Y", "1b", "1/3", "2/3", 0.3595], ["C", "1c", "2/3", "1/3", 0.6724], ["O", "1a", 0, 0, 0.2935], ["O", "1b", "1/3", "2/3", 0.0881], ["N", "1c", "2/3", "1/3", 0.5246], ["N", "1c", "2/3", "1/3", 0.8205]], "relaxed_in": "r²SCAN", "starting_structure": "a calculated one from the Open Quantum Materials Database"}, "values": {"infrared_active_lines": 12, "strongest_line_cm-1": 2110, "its_intensity_km_per_mol": 3945, "total_intensity_km_per_mol": 8236, "highest_polar_longitudinal_frequency_cm-1": 2206, "lines": [{"frequency_cm-1": 104, "symmetry": "E (⊥ c)", "relative_intensity": 0, "raman_active": true, "kinetic_energy": "Y 46%, La 38%"}, {"frequency_cm-1": 183, "symmetry": "E (⊥ c)", "relative_intensity": 16, "raman_active": true, "kinetic_energy": "N 60%, C 20%, Y 18%", "motion": "shifts CN₂ groups"}, {"frequency_cm-1": 211, "symmetry": "E (⊥ c)", "relative_intensity": 3, "raman_active": true, "kinetic_energy": "N 81%", "motion": "turns CN₂ groups"}, {"frequency_cm-1": 217, "symmetry": "A1 (∥ c)", "relative_intensity": 6, "raman_active": true, "kinetic_energy": "La 50%, Y 20%, N 17%"}, {"frequency_cm-1": 249, "symmetry": "A1 (∥ c)", "relative_intensity": 11, "raman_active": true, "kinetic_energy": "Y 44%, N 39%"}, {"frequency_cm-1": 360, "symmetry": "E (⊥ c)", "relative_intensity": 44, "raman_active": true, "kinetic_energy": "O 88%", "motion": "stretches Y–O and La–O"}, {"frequency_cm-1": 420, "symmetry": "E (⊥ c)", "relative_intensity": 1, "raman_active": true, "kinetic_energy": "O 96%", "motion": "stretches La–O and Y–O"}, {"frequency_cm-1": 426, "symmetry": "A1 (∥ c)", "relative_intensity": 12, "raman_active": true, "kinetic_energy": "O 88%", "motion": "stretches La–O"}, {"frequency_cm-1": 451, "symmetry": "A1 (∥ c)", "relative_intensity": 12, "raman_active": true, "kinetic_energy": "O 93%", "motion": "stretches Y–O"}, {"frequency_cm-1": 651, "symmetry": "E (⊥ c)", "relative_intensity": 2, "raman_active": true, "kinetic_energy": "C 68%, N 32%", "motion": "bends CN₂ groups"}, {"frequency_cm-1": 1316, "symmetry": "A1 (∥ c)", "relative_intensity": 0, "raman_active": true, "kinetic_energy": "N 100%", "motion": "stretches C–N symmetrically"}, {"frequency_cm-1": 2110, "symmetry": "A1 (∥ c)", "relative_intensity": 100, "raman_active": true, "kinetic_energy": "C 70%, N 29%", "motion": "stretches C–N antisymmetrically"}]}, "ground_state": {"method": "r²SCAN", "program": "dft", "energy_above_hull_meV_per_atom": 31, "magnetic_order": "none"}, "notes_on_the_results": {"notes": ["The Born charges, as means over directions and each element's atoms, are 4.12 for La, 3.84 for Y, 1.60 for C, −2.66 for O and −2.12 for N. A line's dipole needn't follow from the mean Born charges, since their principal values run from −0.21 to 5.21 for C and from −4.06 to −1.16 for N."]}, "run_times": {"this_property": ["r²SCAN DFPT Γ-point phonons, permittivity and Born charges with their ground state (7 atoms, 108 k-points, further k-points of its own for the field's response): 12 s on 16 vCPUs (AMD EPYC)."]}}